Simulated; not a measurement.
{"formula": "Li2MgVF6", "space_group": "R3", "property": "magnetocrystalline anisotropy and orbital moments", "method": {"name": "r²SCAN with spin–orbit coupling, in the projected form, by second variation", "program": "dft", "known_error": "On insulators with first-row d³ or high-spin d⁵ ions in our tests, it missed the measured anisotropy by up to 0.35 meV per magnetic atom. On eight of those in the DFT code, second variation missed by up to 0.13 meV, which was half of that crystal's measured value, and gave the wrong sign for one with a tiny anisotropy. r²SCAN has no unique form for spins that can tilt. On 60 random magnets with small cells, in the DFT code but with older PAW data and coarser k-meshes, the spin–orbit part in its multicollinear form, which we trust less, differed from the projected form's by a median of 21%, and had the other sign for 6. In the projected form, second variation came within 10% of self-consistent runs for 56 of the 58 of those that had both."}, "notes": ["These values belong to the calculated collinear order, which may well not be the real one, and another order would have others.", "The anisotropy is for 0 K, and includes the dipolar energy. We haven't tested the orbital moments against measurements.", "The remaining notes are on the crystal's structure and ground state.", "In our tests on five chlorides and bromides, the gap in r²SCAN with a U was up to 1.5 eV too narrow. We have tested no fluoride, whose gap may be several eV too narrow.", "r²SCAN+U can choose the wrong magnetic order, or give one to a crystal that really has none."], "caution": "Some of these results are doubtful; see the notes after them.", "values": {"anisotropy_constant_MJ_per_m3": 0.0058, "anisotropy_energy_meV_per_magnetic_atom": 0.0037, "easy_axis": "c", "direction_is_clear_of_the_known_error": false, "spin_magnetisation_T": 0.34, "orbital_moments_μB": {"spins along c": {"V": -0.026}, "spins along a": {"V": -0.025}}}, "structure": {"cell": {"a": 5.085, "c": 13.894}, "sites": [["Li", "3a", 0, 0, 0], ["Li", "3a", 0, 0, 0.4975], ["Mg", "3a", 0, 0, 0.2062], ["V", "3a", 0, 0, 0.7052], ["F", "9b", 0.0048, 0.6995, 0.1142], ["F", "9b", 0.0183, 0.3431, 0.2776]], "relaxed_in": "r²SCAN+U (U = 1 eV on V)", "starting_structure": "a calculated one from the Alexandria database"}, "ground_state": {"method": "r²SCAN+U", "program": "dft", "energy_above_hull_meV_per_atom": 20, "magnetic_order": "ferromagnetic", "kind_of_order_is_decided_in_this_method": false}, "notes_on_the_results": {"notes": ["Spin–orbit coupling is added to the collinear state by second variation. In r²SCAN the spin moments within atomic spheres are V 2.27 μB. This calculation leaves out the U, so its moments and gap differ from the ground state's. Without spin–orbit coupling, and on a rough k-mesh, the gap is about 2.8 eV.", "The easy axis comes out as c. Spins at right angles to it, along a, cost 0.0037 meV per magnetic atom more, so K = 0.0058 MJ/m³. K is less than semilocal functionals usually miss by in an insulator, so which direction is easier isn't settled.", "In meV per magnetic atom, the energy along a less that along c is made of +0.0061 from spin–orbit coupling in second variation and −0.0023 from the dipolar fields between the atoms (without a sample's shape). Half the change in each element's spin–orbit energy is Li +0.0000, Mg +0.0000, V +0.0058, F +0.0003. That splits what two elements cause together equally between them, and would add up to the first part if second order were exact.", "Orbital moments are means over a site's atoms, projected on orthogonalised (Löwdin) atomic orbitals, in second variation, and positive where parallel to the atom's spin.", "The anisotropy field 2|K|/M would be 0.043 T and the hardness 0.25, but no field, magnetic hardness or energy product is given as a value, since K's sign isn't settled.", "The dipolar part is summed over the spin density of the run without spin–orbit coupling. It leaves out each atom's field on itself, taking an atom to be all the points that lie nearest to it. With touching spheres as the atoms, it would be −0.0012 meV per magnetic atom, in place of −0.0023.", "In its projected form, r²SCAN sees the spin density only along the direction that is being tested, so a tilt of the spins away from that direction has no exchange field.", "The finest k-mesh has 784 points, with a smearing of 0.05 eV. The directions are compared by their free energies at that smearing. The PAW data and the cutoff, of 627 eV, are the defaults of the DFT code.", "The remaining notes are on the crystal's structure and ground state.", "The magnetic order is undecided, since the lowest states are too close to rank with confidence.", "The gap depends on the order: in r²SCAN+U and on the same k-points, another state, with opposed spins and no net moment, has a gap that is 0.18 eV wider."]}, "run_times": {"this_property": ["r²SCAN single point (10 atoms, 98 k-points, spin-polarised): 15 s on 4 vCPUs (Intel Xeon).", "NumPy and SciPy, dipolar sum over the spin density: 7 s on 4 vCPUs (Intel Xeon).", "r²SCAN single point with force-theorem magnetic anisotropy, continued from the converged state, 2 runs (10 atoms, 98 k-points, spin-polarised): 35 s and 1.8 min (784-point k-mesh for the non-self-consistent bands) on 4 vCPUs (Intel Xeon).", "Together these used 11 vCPU-minutes."]}}